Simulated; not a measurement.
{"series": "On bare bixbyite Sc₂O₃(111), one Sc atom takes one hfac after another", "what_changes": "their number", "about": "These values are gathered from the members' own records, and the series may have further members that aren't given here. A pair of members is compared in the methods that have both. The methods disagree on it if two put it in opposite orders, each by more than any stated margin, and it's otherwise too close to tell if one is within that margin. Signs are counted likewise. A percentage is null where the mean size is within the margin. Agreement between methods doesn't show that they're right.", "quantities": [{"quantity": "the energy to take up the last ligand from its acid, in eV", "methods_and_checks": ["A model of a step in thermal atomic layer etching. Materials and reagents are varied systematically, so this pair needn't be a known or workable etch. Each value is the energy of its equation's right side less the left, so a large positive one is a very unfavourable step. What isn't in square brackets is a gas. Each gas is the one written molecule, though some would condense or form dimers, as those of Al and Ga do strongly. Plane-wave PAW DFT, with no zero-point terms. Learned potentials proposed the structures, r²SCAN+rVV10 converged them, and any other method is a single point on those. RPBE has no dispersion term, so can put a state that dispersion binds, as it does a large adsorbed molecule, far too high. This sort missed our check against whether acetylacetone etches oxide powders continuously, a little or not at all, which tests only an order. Over 9 cases, the energy of an atom's whole removal from one flat face in r²SCAN+rVV10 put 7 of 20 like pairs (35%) in the measured order, where the mark was 75% and chance gives 50%. So these energies alone don't tell which oxides an acid etches. No other acid was tested. Split afterwards, 4 of 6 pairs of one valence were right, but only 3 of the other 14. The likely reason is that these energies lack the entropy of the gas that is used up, and so favour a metal that takes more ligands. With two or more ligands on the atom, one search alone can miss a far lower form. "], "members": [{"member": "1", "note": "[surface] + Hhfac → [Sc with 1 hfac, 1 H]. hfac is hexafluoroacetylacetonate. By a learned potential, the surface with 1 hfac on its Sc atom and 1 H on its O atoms is metastable by about 0.4 eV.", "r²SCAN+rVV10": -2.84, "HSE06-D3(BJ)": -2.74, "rev-vdW-DF2": -2.31, "RPBE": -0.81, "ωB97M-V": -2.94}, {"member": "2", "note": "[Sc with 1 hfac, 1 H] + Hhfac → [Sc with 2 hfac, 2 H]. With 2 hfac, 1 of the surface's own O has changed site. That state's energy includes this, on which the methods can differ much. With 2 hfac, a ligand is mainly bonded to a neighbouring Sc atom. hfac is hexafluoroacetylacetonate. By DFT, the surface with 2 hfac on its Sc atom and 2 H on its O atoms is metastable by about 0.6 eV.", "r²SCAN+rVV10": -2.04, "HSE06-D3(BJ)": -1.99, "rev-vdW-DF2": -1.76, "RPBE": -0.71, "ωB97M-V": -2.17}, {"member": "3", "note": "[Sc with 2 hfac, 2 H] + Hhfac → [Sc with 3 hfac, 3 H]. With 2 hfac, 1 of the surface's own O has changed site. That state's energy includes this, on which the methods can differ much. With 2 hfac, a ligand is mainly bonded to a neighbouring Sc atom. With 3 hfac, the Sc atom has moved 2.3 Å from its site, and is already partly removed. hfac is hexafluoroacetylacetonate. By a learned potential, the surface with 3 hfac on its Sc atom and 3 H on its O atoms is metastable by about 1.2 eV. Its own record lists a doubt.", "r²SCAN+rVV10": -2.06, "HSE06-D3(BJ)": -1.89, "rev-vdW-DF2": -1.58, "RPBE": -0.16, "ωB97M-V": -2.04}], "agreement": {"margin": 0.03, "all methods but RPBE": {"on_each_member's_sign": {"agree": 3, "disagree": 0}, "on_each_pair's_order": {"agree": 2, "disagree": 0, "too_close_to_tell": 1}}, "all methods": {"on_each_member's_sign": {"agree": 3, "disagree": 0}, "on_each_pair's_order": {"agree": 2, "disagree": 0, "too_close_to_tell": 1}}, "HSE06-D3(BJ) against r²SCAN+rVV10": {"on_each_member's_sign": {"agree": 3, "disagree": 0}, "on_each_pair's_order": {"agree": 2, "disagree": 0, "too_close_to_tell": 1}, "mean_difference": 0.107, "mean_absolute_difference_as_percent_of_the_mean_size": 4.6, "mean_absolute_difference_in_changes_between_members_as_percent_of_their_mean_size": 15.0}, "rev-vdW-DF2 against r²SCAN+rVV10": {"on_each_member's_sign": {"agree": 3, "disagree": 0}, "on_each_pair's_order": {"agree": 2, "disagree": 0, "too_close_to_tell": 1}, "mean_difference": 0.43, "mean_absolute_difference_as_percent_of_the_mean_size": 18.6, "mean_absolute_difference_in_changes_between_members_as_percent_of_their_mean_size": 31.2}, "ωB97M-V against r²SCAN+rVV10": {"on_each_member's_sign": {"agree": 3, "disagree": 0}, "on_each_pair's_order": {"agree": 2, "disagree": 0, "too_close_to_tell": 1}, "mean_difference": -0.07, "mean_absolute_difference_as_percent_of_the_mean_size": 3.6, "mean_absolute_difference_in_changes_between_members_as_percent_of_their_mean_size": 18.7}, "RPBE against r²SCAN+rVV10": {"on_each_member's_sign": {"agree": 3, "disagree": 0}, "on_each_pair's_order": {"agree": 2, "disagree": 0, "too_close_to_tell": 1}, "mean_difference": 1.75, "mean_absolute_difference_as_percent_of_the_mean_size": 75.8, "mean_absolute_difference_in_changes_between_members_as_percent_of_their_mean_size": 87.5}}}]}